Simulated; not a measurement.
{"formula": "Mn2O3", "space_group": "C2/c", "property": "magnetic ground state among collinear orders", "method": {"name": "r²SCAN+U (U = 1.7 eV on Mn)", "program": "dft", "known_error": "On oxides and halides with a U in our tests, it told rightly whether a magnet has a net moment or is an antiferromagnet in 158 of 184, missed measured ordered moments by 0.3 μB on average, and gave an order to 10 of 11 that really have none. Its competing phases and elements may have used any of our builds. Put on one zero, their energies agreed within 0.13 meV per atom in nine of ten, but about one magnetic run in fifty ended in another state."}, "notes": ["The moments are spins alone, and a site's is that within a sphere whose radius is about 0.4 of its atom's shortest bond.", "A label such as O2 counts that element's sites, in the structure's order.", "In our tests on oxides, the gap in r²SCAN with a U missed measured ones by 0.5 eV on average, and was about as often too wide as too narrow.", "With a U, an order of the d orbitals can distort a crystal far more than it really does."], "caution": "Some of these results are doubtful; see the notes after them.", "values": {"magnetic_order": "antiferromagnetic", "kind_of_order_is_decided_in_this_method": true, "net_moment_μB_per_formula_unit": 0.0, "site_moments_μB": {"Mn": [3.29, -3.29], "O2": [0.04, -0.04]}, "list_of_orders_from_another_structure_or_filling": [{"order": "parallel spins", "energy_meV_per_magnetic_atom": 0}, {"order": "the ground state's order (spins opposed in all of the Mn–Mn pairs at 2.77 Å, all at 2.97 Å, all at 3.46 Å and none at 3.73 Å)", "energy_meV_per_magnetic_atom": 73}, {"order": "spins opposed in all of the Mn–Mn pairs at 2.77 Å, half at 2.97 Å, none at 3.46 Å and half at 3.73 Å", "energy_meV_per_magnetic_atom": 84}, {"order": "spins opposed in none of the Mn–Mn pairs at 2.77 Å, 1/3 at 2.97 Å, 1/3 at 3.46 Å and 1/3 at 3.73 Å", "energy_meV_per_magnetic_atom": 90}]}, "structure": {"cell": {"a": 8.312, "b": 5.408, "c": 5.385, "beta": 120.97}, "sites": [["Mn", "8f", 0.0944, 0.2461, 0.0464], ["O", "4e", 0, 0.4132, 0.25], ["O", "8f", 0.1535, 0.1212, 0.7563]], "relaxed_in": "r²SCAN+U (U = 1.7 eV on Mn)", "starting_structure": "a calculated one from the Open Quantum Materials Database"}, "ground_state": {"method": "r²SCAN+U", "program": "dft", "energy_above_hull_meV_per_atom": 42}, "notes_on_the_results": {"notes": ["By their coarse meshes of k-points, the list's energies can be several meV off.", "The runs in the list of orders had another structure, spin state or filling of the orbitals than the ground state, so their energies don't measure the coupling of its spins.", "The crystal's relaxation began in space group R-3c with 10 atoms in the primitive cell, and didn't keep that symmetry.", "The crystal lies 42 meV per atom above another structure of this formula, a measured one (COD 9007520) in space group Pbca.", "Spins are opposed in all of the Mn–Mn pairs at 2.74 Å and in all at 2.88 Å. The spins form alternating (1 1 −1) layers, 1.5 to 2.3 Å apart.", "This is the lowest state found from 11 collinear starts. The list's distances and energies, per Mn, are from rougher runs with fewer k-points, on the structure to which parallel spins first relaxed. With the two compared states relaxed and with the full k-points, this state lies 14.7 meV per Mn below parallel spins. The list leaves out further states, from +100 up.", "This order ends lower than in the list, after a relaxation that strains the crystal by up to 6.1% and shifts atoms by up to 0.17 Å.", "Parallel spins gain 55 meV per Mn by a distortion that changes the crystal's symmetry, to which an opposed order led, and the comparison allows for that.", "The electrons with a U may settle in several states, and this is the lowest that a search found in this cell. The orbitals with a U have less symmetry than the starting structure, and the atoms were free to follow."]}}